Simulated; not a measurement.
{"formula": "TeO3", "space_group": "R-3c", "property": "point defect", "of": {"defect": "interstitial H"}, "method": {"name": "HSE06 supercell at one k-point, with the atoms held where r²SCAN left them after a search in PBEsol, and corrected for its size", "program": "VASP 6.6.1, with our DFT code for the band gap and the permittivities, and pydefect 0.10.1 for the correction", "known_error": "Hydrogen's levels were 0.09 eV from measured ones on average in eight semiconductors."}, "notes": ["Charges from +1 to −1 were calculated, in a supercell of 64 atoms whose images lie 9.9 Å apart. There, at one mean-value k-point, away from Γ, VASP relaxed nine defect structures with PBEsol, and then, with r²SCAN, the best at each charge that the defect held. A relaxation stops, often at its first step in the second functional, once it is predicted to gain under 4 meV more in the first or 8 meV in the second, and that gain is counted. One that runs out of steps may have up to 50 meV left. The size correction (after Kumagai and Oba) uses a static permittivity of 11.6 to 14.7 by axis.", "Only the nearest neighbours are listed, so longer bonds may be left out.", "The remaining notes are on the crystal's structure and ground state.", "The gap in r²SCAN is typically 20 to 30% too narrow, by our tests."], "caution": "Some of these results are doubtful; see the notes after them.", "structure": {"cell": {"a": 4.945, "c": 13.079}, "sites": [["Te", "6b", 0, 0, 0], ["O", "18e", 0.3644, 0, 0.25]], "relaxed_in": "r²SCAN", "starting_structure": "a measured one from the Crystallography Open Database"}, "values": {"host_band_gap_eV": 2.93, "stable_charges": [1, 0], "transition_levels": [{"charges": "+1/0", "above_valence_band_eV": 2.89, "below_conduction_band_eV": 0.04, "kind": "shallow donor"}]}, "ground_state": {"method": "r²SCAN", "program": "our DFT code", "energy_above_hull_meV_per_atom": 0, "magnetic_order": "none"}, "notes_on_the_results": {"notes": ["VASP then ran HSE06 on two of the defect's structures and on the perfect cell, with the atoms held. Those are the states that were stable in r²SCAN or might become so, and the hybrid hasn't tested any other charge. The valence-band top is the perfect cell's highest level, moved by r²SCAN's step from its k-point to the true top, and the gap of 2.9 eV is HSE06's by our DFT code. These values leave out spin–orbit coupling, which hardly changes the ground state's gap.", "As the Fermi level rises through the gap, the defect's charge goes from +1 to 0. (+1/0) is shallow: no deeper state of its electron was found, and a hydrogen-like model with a calculated band mass of 0.53 free-electron masses binds it by roughly 0.045 eV. No negative state was found to be stable in the gap.", "Counting from the valence-band top, the study from r²SCAN's energies, in the same gap, has (+1/0) shallow, about 0.045 eV from the conduction-band bottom by a hydrogen-like model.", "At a charge of +1, it has 2 O at 1.23 Å.", "In HSE06 some of the charge is in a band at a charge of 0, so that state is left out.", "These further numbers aren't settled. A state at a charge of 0 isn't counted, since some of the charge is in a band. If it is counted, then by HSE06's own states, at +1 and 0, (+1/0) lies 0.16 eV inside the conduction band. The energy of so spread an electron depends on the cell. At its one k-point, the perfect crystal's lowest empty level lies 0.47 eV above the conduction-band bottom, and the electron gains up to 0.18 eV by exchange with itself.", "A shallow level's depth isn't the hybrid's own, since the model takes its mass and permittivity from the study in r²SCAN. HSE06 often makes so wide a gap too narrow, by a few tenths of an eV or, in the widest, by over 2 eV, so levels may lie further from one edge or both than is given, and one just inside the true gap may be missed."]}, "run_times": {"this_property": ["Our DFT code, r²SCAN single point (8 atoms, 100 k-points): 5 s on 4 vCPUs (AMD EPYC).", "Our DFT code, HSE06 single point with band energies (8 atoms, 100 k-points, bands at 2 k-points): 22 s on 16 vCPUs (AMD EPYC).", "Our DFT code, r²SCAN single point with band energies (8 atoms, 6×6×6 k-mesh, bands at 4 k-points): 5 s on 4 vCPUs (AMD EPYC).", "Our DFT code, r²SCAN DFPT Γ-point phonons, permittivity and Born charges with their ground state (8 atoms, 196 k-points, 196-point k-mesh for the density and further k-points of its own for the field's response): 22 s on 16 vCPUs (AMD EPYC).", "pydefect, finite-size charge corrections, 10 runs: 1 to 3 s each on 4 vCPUs (AMD EPYC), summing to 20 s.", "Its runs, timed or not, include those on the perfect crystal, and the semilocal search for the defect's structures."]}}